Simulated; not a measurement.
{"formula": "K3Ac3ZrS8", "space_group": "R-3m", "property": "electric field gradients and quadrupole couplings", "method": {"name": "r²SCAN+rVV10", "program": "dft", "known_error": "In our tests on 74 crystals, 83 quadrupole couplings of various elements lay typically 10% from the measured ones, and within 25% four times in five, though small ones can be far off."}, "notes": ["The gradients are for atoms at rest. Vzz is the tensor's principal value of largest size. A coupling is the size of eQVzz/h, for the isotope's tabulated quadrupole moment Q (Stone, IAEA, INDC(NDS)-0833, 2021). A site's number counts its element's sites in the structure's order.", "We haven't compared a gradient at Ac with measurement, so the known error doesn't cover it.", "The values leave out spin–orbit coupling.", "The remaining notes are on the crystal's structure and ground state.", "The gap in r²SCAN+rVV10 is typically 20 to 30% too narrow, by our tests."], "structure": {"cell": {"a": 8.538, "c": 22.041}, "sites": [["K", "9d", 0.5, 0, 0.5], ["Ac", "9e", 0.5, 0, 0], ["Zr", "3a", 0, 0, 0], ["S", "6c", 0, 0, 0.2595], ["S", "18h", 0.1476, 0.8524, 0.0661]], "relaxed_in": "r²SCAN+rVV10", "starting_structure": "a calculated one from the Alexandria database"}, "values": {"sites": {"K": {"Vzz_1e21_V_per_m2": -1.3, "asymmetry": 0.57, "Vzz_axis": "at 59° to its shortest bond (to S)", "isotope": "39K", "quadrupole_coupling_size_MHz": 1.89, "highest_NQR_line_MHz": 0.997}, "Ac": {"Vzz_1e21_V_per_m2": 23.1, "asymmetry": 0.27}, "Zr": {"Vzz_1e21_V_per_m2": 1.18, "asymmetry": 0.0, "isotope": "91Zr", "quadrupole_coupling_size_MHz": 5.03, "highest_NQR_line_MHz": 1.51}, "S1": {"Vzz_1e21_V_per_m2": 1.45, "asymmetry": 0.0, "isotope": "33S", "quadrupole_coupling_size_MHz": 2.43, "highest_NQR_line_MHz": 1.21}, "S2": {"Vzz_1e21_V_per_m2": 2.48, "asymmetry": 0.36, "isotope": "33S", "quadrupole_coupling_size_MHz": 4.16, "highest_NQR_line_MHz": 2.12}}}, "ground_state": {"method": "r²SCAN+rVV10", "program": "dft", "energy_above_hull_meV_per_atom": 53, "magnetic_order": "none"}, "run_times": {"this_property": ["r²SCAN+rVV10 single point with electric field gradients (15 atoms, 108 k-points): 36 s on 4 vCPUs (Intel Xeon)."]}}